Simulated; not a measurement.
{"material": "amorphous Ti₀.₈Y₀.₂O₁.₉ on monolayer WSe₂", "family": "amorphous insulators on monolayer channels", "design": {"channel": "WSe2", "host": "Ti", "guest": "Y", "share": 0.2, "nitrogen": 0}, "what": "one periodic stack of amorphous Ti₀.₈Y₀.₂O₁.₉ and monolayer WSe₂, with two interfaces", "formula": "Ti32W12Y8H8O80Se24", "method": "A stack is periodic, with one perfect trigonal prismatic sheet of 12 formula units between the two faces of a film of the insulator. The film was melted and quenched alone by the learned potential PET-MAD, with every mass set to 25 u, and four hydrogens on each face, which extra anions balance (two H₂O in an oxide). Restraints kept it within 21 Å, the anions apart, and each hydrogen on an anion near its face. That potential, with D3's dispersion, laid the sheet on the film and set the stack's height. Then r²SCAN+rVV10 relaxed its atoms for up to about eight steps at Γ, and r²SCAN at one other k-point lined up the sheet and the film's middle by the potentials at their atoms. The insulator's edges are medians over 6 cells of the glass alone, which PET-MAD quenched and r²SCAN relaxed. They are from PBE0 with 1/ε∞ of exact exchange, in one snapshot of PET-MAD's zero-point and 300 K vibrations. The sheet is cut from the 2H crystal, as r²SCAN+rVV10 relaxes that. Its edges are the free sheet's in HSE06, each moved as spin–orbit coupling moves r²SCAN's. The code is our DFT code, but for the crystal, the spin–orbit shifts and the glass's ε∞, which are VASP's.", "check_against_measurements": {"summary": "This method failed its check, against 20 barriers for holes by photoemission on MoS₂ and WS₂ of one or more layers. A change of insulator was 1.31 eV off (root mean square), where 0.5 was allowed and predicting no change gives 1.28. The values were 1.0 eV off, and the worst, one each of TiO₂ and ZnO, 2.5 eV. Three changes of channel on silica were 0.95 eV off, against 0.57. Six conduction edges by internal photoemission were from 0.4 eV too low to 1.4 eV too high. These figures are from before hydrogen was tethered to the anions in the melt. The channel's gap, which the barrier for electrons subtracts, is unchecked, as are the density, the permittivity and the bonds.", "properties": {}}, "caveats": ["The barriers rest on the dipoles of the film's faces, which the potential and the assumed amount of hydrogen set, and the standard errors leave that out. The potential feels no long-range field, and nothing keeps a film unpolarised. So a stack's barriers are for the film's middle, between faces whose own can differ by 2 eV. An insulator that is grown on a sheet may meet it quite differently, and its screening of the sheet's gap isn't included.", "A stack has a gap if r²SCAN gives it over 0.3 eV at its one k-point. The others are averaged in, and the mean is unsound if they are the majority.", "By our own rule, a cell is partly crystallised if its cations' strongest Bragg peak is over half a perfect crystal's. Glassy ones have 0.15 to 0.4 of it, and some lie between.", "The hybrid's gaps of these glasses can miss those of real films by about 2 eV either way. Silica's is 9.9 eV against a measured 8.9 (Afanas'ev and Stesmans, 2000).", "The quick quench leaves defects in some films, such as molecules of water, or silicon with under four anions."], "this_stack": {"electron_barrier_ev": 0.184, "hole_barrier_ev": 2.978, "r2scan_gap_at_one_k_point_ev": 1.409}, "mean_of_all_stacks": {"electron_barrier_ev": 0.251, "hole_barrier_ev": 2.912, "percent_with_a_gap": 100.0}, "partly_crystallised": false, "strongest_bragg_peak_of_the_cations": 0.272, "closest_pair_across_without_hydrogen": {"atoms": "Se–O", "angstrom": 3.09}, "hydrogens_on_no_anion": 0, "oxygens_with_two_or_more_hydrogens": 0, "quench_ps": 15.0, "structure_from_learned_potential": {"lattice_angstrom": [[11.424, 0.0, 0.0], [-5.712, 9.894, 0.0], [0.0, 0.0, 24.023]], "sites_fractional": [["W", 0.1523, 0.6495, 0.0654], ["Se", 0.8188, 0.3163, 0.9962], ["Se", 0.8185, 0.3142, 0.1345], ["W", 0.3193, 0.983, 0.0657], ["Se", 0.9843, 0.6493, 0.9966], ["Se", 0.9864, 0.6506, 0.1345], ["W", 0.1521, 0.1507, 0.066], ["Se", 0.8184, 0.8158, 0.9968], ["Se", 0.8189, 0.8168, 0.1352], ["W", 0.3182, 0.4825, 0.0658], ["Se", 0.9857, 0.1492, 0.9963], ["Se", 0.9849, 0.1497, 0.1352], ["W", 0.4851, 0.8161, 0.0654], ["Se", 0.1524, 0.4828, 0.9962], ["Se", 0.1513, 0.4827, 0.1348], ["W", 0.4827, 0.3137, 0.0668], ["Se", 0.1524, 0.9842, 0.9971], ["Se", 0.1522, 0.9834, 0.1349], ["W", 0.6517, 0.6502, 0.0663], ["Se", 0.3189, 0.3162, 0.9966], ["Se", 0.3175, 0.3164, 0.1358], ["W", 0.8186, 0.983, 0.0657], ["Se", 0.4856, 0.6488, 0.9965], ["Se", 0.4847, 0.6498, 0.1351], ["W", 0.6517, 0.1487, 0.0654], ["Se", 0.3185, 0.8163, 0.9961], ["Se", 0.3187, 0.816, 0.1347], ["W", 0.8195, 0.4817, 0.0662], ["Se", 0.4851, 0.1498, 0.9964], ["Se", 0.4855, 0.1482, 0.1354], ["W", 0.9852, 0.8169, 0.0658], ["Se", 0.6501, 0.4798, 0.9993], ["Se", 0.6519, 0.4826, 0.1352], ["W", 0.9854, 0.3158, 0.0654], ["Se", 0.6522, 0.9823, 0.996], ["Se", 0.6516, 0.9825, 0.1349], ["O", 0.5338, 0.9631, 0.5253], ["O", 0.1429, 0.3765, 0.6894], ["O", 0.5819, 0.5107, 0.3456], ["Ti", 0.0043, 0.2126, 0.6361], ["O", 0.8731, 0.7361, 0.7891], ["Ti", 0.5742, 0.3748, 0.7195], ["O", 0.0418, 0.0168, 0.8108], ["Ti", 0.9763, 0.1011, 0.384], ["Y", 0.8204, 0.6137, 0.5131], ["O", 0.9666, 0.042, 0.6541], ["O", 0.9518, 0.1741, 0.5645], ["Ti", 0.1229, 0.8645, 0.5358], ["O", 0.8734, 0.6544, 0.3252], ["O", 0.5008, 0.5816, 0.8274], ["O", 0.5386, 0.7674, 0.4066], ["Ti", 0.0638, 0.3536, 0.7598], ["Ti", 0.4013, 0.0281, 0.738], ["Ti", 0.3165, 0.62, 0.6519], ["Ti", 0.3944, 0.9724, 0.4716], ["Ti", 0.2482, 0.702, 0.7593], ["O", 0.1202, 0.018, 0.5728], ["O", 0.3906, 0.1468, 0.5543], ["Ti", 0.3171, 0.3323, 0.6716], ["Ti", 0.263, 0.1171, 0.417], ["O", 0.4352, 0.3723, 0.5454], ["Ti", 0.6217, 0.1948, 0.4078], ["O", 0.2738, 0.526, 0.3997], ["O", 0.5894, 0.6591, 0.5706], ["Ti", 0.7006, 0.9155, 0.4219], ["O", 0.7065, 0.8752, 0.4992], ["O", 0.203, 0.3264, 0.7986], ["O", 0.5266, 0.1985, 0.759], ["O", 0.914, 0.3993, 0.5567], ["O", 0.0982, 0.0189, 0.3803], ["O", 0.9658, 0.8401, 0.4936], ["O", 0.8655, 0.2524, 0.6538], ["O", 0.1771, 0.568, 0.5952], ["O", 0.6473, 0.2149, 0.5832], ["O", 0.1256, 0.2663, 0.3882], ["O", 0.3769, 0.3144, 0.4081], ["O", 0.6997, 0.9491, 0.6051], ["O", 0.3309, 0.2172, 0.85], ["Ti", 0.1302, 0.9941, 0.6614], ["O", 0.9278, 0.5996, 0.4357], ["Ti", 0.3605, 0.5102, 0.7831], ["O", 0.7957, 0.322, 0.4291], ["O", 0.5736, 0.1767, 0.4825], ["O", 0.4069, 0.6878, 0.519], ["O", 0.3827, 0.871, 0.7729], ["Ti", 0.5665, 0.8342, 0.5492], ["O", 0.4544, 0.3045, 0.6568], ["O", 0.5395, 0.0233, 0.6842], ["O", 0.448, 0.7892, 0.6249], ["O", 0.0926, 0.7117, 0.7772], ["O", 0.25, 0.0067, 0.7824], ["O", 0.2087, 0.5439, 0.7972], ["O", 0.6902, 0.5506, 0.6856], ["O", 0.9729, 0.4723, 0.3459], ["Ti", 0.8312, 0.4869, 0.318], ["O", 0.2063, 0.1646, 0.7119], ["Y", 0.8799, 0.5624, 0.7403], ["Ti", 0.6123, 0.8976, 0.6726], ["O", 0.6453, 0.0489, 0.4109], ["O", 0.8242, 0.4542, 0.244], ["Y", 0.8713, 0.9444, 0.7462], ["O", 0.6867, 0.7826, 0.6841], ["O", 0.1495, 0.5976, 0.4692], ["O", 0.1945, 0.2508, 0.6104], ["Ti", 0.6945, 0.6663, 0.634], ["O", 0.7146, 0.3489, 0.6913], ["Ti", 0.5755, 0.5078, 0.4229], ["Ti", 0.1051, 0.4782, 0.5229], ["O", 0.3873, 0.6455, 0.7252], ["Ti", 0.5674, 0.3076, 0.5373], ["O", 0.0271, 0.883, 0.7121], ["Ti", 0.0723, 0.8573, 0.8015], ["Y", 0.4423, 0.0147, 0.6038], ["O", 0.2342, 0.4203, 0.5169], ["O", 0.6567, 0.3212, 0.3426], ["Y", 0.8071, 0.1994, 0.5029], ["Y", 0.9305, 0.7911, 0.3978], ["O", 0.3122, 0.0259, 0.6735], ["Ti", 0.6933, 0.6386, 0.8199], ["O", 0.4218, 0.4205, 0.7365], ["Ti", 0.3718, 0.6783, 0.4395], ["O", 0.417, 0.0999, 0.4015], ["O", 0.0902, 0.839, 0.8753], ["O", 0.7061, 0.9872, 0.7336], ["O", 0.1999, 0.1875, 0.4793], ["O", 0.9032, 0.1433, 0.3251], ["O", 0.3746, 0.5048, 0.6264], ["Ti", 0.2608, 0.2003, 0.5493], ["Ti", 0.9794, 0.478, 0.4216], ["O", 0.0283, 0.6733, 0.5457], ["O", 0.2933, 0.8778, 0.5379], ["Ti", 0.7971, 0.3646, 0.616], ["O", 0.8819, 0.0847, 0.449], ["Ti", 0.4204, 0.5264, 0.5436], ["Y", 0.8976, 0.9567, 0.5537], ["O", 0.2003, 0.6831, 0.6847], ["O", 0.7143, 0.8197, 0.8121], ["O", 0.6309, 0.4201, 0.4739], ["O", 0.7043, 0.4548, 0.5786], ["O", 0.1327, 0.8415, 0.6202], ["O", 0.0051, 0.3527, 0.4685], ["O", 0.9291, 0.55, 0.6513], ["Y", 0.7507, 0.1979, 0.7338], ["Ti", 0.0841, 0.6621, 0.6184], ["O", 0.9436, 0.1779, 0.757], ["Ti", 0.2059, 0.159, 0.7933], ["O", 0.8468, 0.7588, 0.5958], ["O", 0.3555, 0.8325, 0.4301], ["O", 0.8222, 0.9037, 0.3765], ["O", 0.9292, 0.4013, 0.7643], ["O", 0.2253, 0.9754, 0.4676], ["O", 0.7271, 0.6627, 0.4374], ["O", 0.4532, 0.5347, 0.4631], ["O", 0.7357, 0.6253, 0.8905], ["Ti", 0.2596, 0.3737, 0.4349], ["O", 0.6719, 0.4792, 0.7852], ["H", 0.6401, 0.5967, 0.3282], ["H", 0.5809, 0.3323, 0.3317], ["H", 0.873, 0.5273, 0.218], ["H", 0.9455, 0.2385, 0.3168], ["H", 0.6622, 0.5574, 0.9125], ["H", 0.6322, 0.8235, 0.8129], ["H", 0.3901, 0.18, 0.8505], ["H", 0.0949, 0.9068, 0.9006]]}, "structure_after_r2scan": {"lattice_angstrom": [[11.424, 0.0, 0.0], [-5.712, 9.894, 0.0], [0.0, 0.0, 24.023]], "sites_fractional": [["W", 0.126, 0.6345, 0.0658], ["Se", 0.7922, 0.3009, 0.9964], ["Se", 0.7923, 0.3002, 0.1358], ["W", 0.2928, 0.9669, 0.0661], ["Se", 0.9583, 0.634, 0.9965], ["Se", 0.9598, 0.6352, 0.135], ["W", 0.1254, 0.1358, 0.0665], ["Se", 0.7922, 0.8022, 0.9966], ["Se", 0.7919, 0.8009, 0.136], ["W", 0.2927, 0.4675, 0.0661], ["Se", 0.9587, 0.1342, 0.9966], ["Se", 0.9586, 0.1348, 0.1361], ["W", 0.4584, 0.8004, 0.0658], ["Se", 0.1258, 0.4674, 0.9964], ["Se", 0.1255, 0.4676, 0.1354], ["W", 0.4563, 0.2985, 0.0667], ["Se", 0.1256, 0.9689, 0.9978], ["Se", 0.1255, 0.9677, 0.1354], ["W", 0.6256, 0.6353, 0.0661], ["Se", 0.2918, 0.3008, 0.9965], ["Se", 0.2916, 0.3013, 0.1363], ["W", 0.7927, 0.9678, 0.0664], ["Se", 0.4591, 0.6341, 0.9962], ["Se", 0.459, 0.6345, 0.1356], ["W", 0.6256, 0.1346, 0.0661], ["Se", 0.2921, 0.8006, 0.996], ["Se", 0.2923, 0.8003, 0.1356], ["W", 0.7927, 0.4667, 0.0664], ["Se", 0.4585, 0.1338, 0.9966], ["Se", 0.4586, 0.1331, 0.136], ["W", 0.9576, 0.8007, 0.0661], ["Se", 0.6232, 0.4647, 0.9985], ["Se", 0.6246, 0.4672, 0.1354], ["W", 0.9585, 0.3006, 0.066], ["Se", 0.6259, 0.9677, 0.9967], ["Se", 0.625, 0.9673, 0.1355], ["O", 0.5449, 0.9701, 0.526], ["O", 0.1503, 0.3873, 0.6876], ["O", 0.6411, 0.5167, 0.3439], ["Ti", 0.0122, 0.2181, 0.6373], ["O", 0.8812, 0.7412, 0.7878], ["Ti", 0.5831, 0.3792, 0.7208], ["O", 0.0492, 0.0209, 0.8091], ["Ti", 0.9854, 0.1087, 0.3839], ["Y", 0.8262, 0.6216, 0.5145], ["O", 0.9741, 0.0453, 0.6531], ["O", 0.9597, 0.1788, 0.5654], ["Ti", 0.1321, 0.8715, 0.5358], ["O", 0.906, 0.6815, 0.3245], ["O", 0.5105, 0.5891, 0.8264], ["O", 0.5544, 0.7732, 0.4049], ["Ti", 0.0721, 0.3595, 0.7582], ["Ti", 0.4082, 0.0325, 0.7388], ["Ti", 0.321, 0.6226, 0.6509], ["Ti", 0.4003, 0.973, 0.4719], ["Ti", 0.2545, 0.7067, 0.7587], ["O", 0.128, 0.0241, 0.5726], ["O", 0.3961, 0.1528, 0.5604], ["Ti", 0.3293, 0.3395, 0.6712], ["Ti", 0.277, 0.1241, 0.4149], ["O", 0.4423, 0.3772, 0.5448], ["Ti", 0.6232, 0.1918, 0.4085], ["O", 0.2924, 0.5336, 0.3966], ["O", 0.5977, 0.6632, 0.5693], ["Ti", 0.7151, 0.9211, 0.4235], ["O", 0.718, 0.8834, 0.5009], ["O", 0.2108, 0.3321, 0.7966], ["O", 0.5352, 0.2042, 0.7583], ["O", 0.9221, 0.4045, 0.5571], ["O", 0.111, 0.0283, 0.3801], ["O", 0.9743, 0.8472, 0.4951], ["O", 0.871, 0.2565, 0.6529], ["O", 0.1876, 0.5757, 0.5925], ["O", 0.6547, 0.2181, 0.5818], ["O", 0.1346, 0.2741, 0.3883], ["O", 0.3891, 0.3208, 0.4029], ["O", 0.7059, 0.9513, 0.607], ["O", 0.3409, 0.2277, 0.848], ["Ti", 0.14, 0.9999, 0.6609], ["O", 0.9241, 0.601, 0.4362], ["Ti", 0.3692, 0.5176, 0.7828], ["O", 0.7885, 0.3221, 0.4358], ["O", 0.5574, 0.1755, 0.4821], ["O", 0.4188, 0.6941, 0.5165], ["O", 0.3895, 0.8747, 0.7731], ["Ti", 0.5752, 0.8396, 0.5499], ["O", 0.4656, 0.3119, 0.6567], ["O", 0.5459, 0.0256, 0.6851], ["O", 0.4544, 0.7913, 0.6238], ["O", 0.0998, 0.7172, 0.7752], ["O", 0.2584, 0.0132, 0.7825], ["O", 0.2166, 0.5497, 0.7966], ["O", 0.6998, 0.5546, 0.6858], ["O", 0.9494, 0.4639, 0.3473], ["Ti", 0.8179, 0.506, 0.3206], ["O", 0.2155, 0.1712, 0.7109], ["Y", 0.8872, 0.5666, 0.74], ["Ti", 0.6168, 0.8973, 0.6742], ["O", 0.6537, 0.0504, 0.4176], ["O", 0.7971, 0.4689, 0.2472], ["Y", 0.878, 0.9459, 0.7453], ["O", 0.6919, 0.7833, 0.6852], ["O", 0.1503, 0.5975, 0.4648], ["O", 0.2024, 0.257, 0.6105], ["Ti", 0.6993, 0.6676, 0.6344], ["O", 0.7233, 0.3541, 0.6914], ["Ti", 0.5922, 0.5125, 0.4232], ["Ti", 0.11, 0.4821, 0.5193], ["O", 0.395, 0.6501, 0.7243], ["Ti", 0.5708, 0.3087, 0.5387], ["O", 0.0369, 0.8891, 0.7115], ["Ti", 0.0789, 0.862, 0.8014], ["Y", 0.4518, 0.018, 0.6047], ["O", 0.2435, 0.4279, 0.5133], ["O", 0.658, 0.3032, 0.3428], ["Y", 0.8116, 0.1986, 0.5047], ["Y", 0.948, 0.8025, 0.3989], ["O", 0.3205, 0.0299, 0.674], ["Ti", 0.7028, 0.6436, 0.8216], ["O", 0.4305, 0.4262, 0.7363], ["Ti", 0.3879, 0.6854, 0.4367], ["O", 0.421, 0.0955, 0.3974], ["O", 0.0954, 0.8407, 0.8743], ["O", 0.7139, 0.9904, 0.7338], ["O", 0.2196, 0.1978, 0.4777], ["O", 0.9038, 0.1504, 0.3284], ["O", 0.3834, 0.5096, 0.6255], ["Ti", 0.2684, 0.2061, 0.5496], ["Ti", 0.9697, 0.4751, 0.4211], ["O", 0.0363, 0.6791, 0.5443], ["O", 0.3025, 0.8821, 0.5381], ["Ti", 0.8054, 0.3706, 0.6157], ["O", 0.8947, 0.0902, 0.4495], ["Ti", 0.4276, 0.532, 0.5424], ["Y", 0.9058, 0.9617, 0.5566], ["O", 0.2075, 0.6872, 0.6836], ["O", 0.7264, 0.8258, 0.8136], ["O", 0.6385, 0.4282, 0.4751], ["O", 0.7097, 0.4576, 0.579], ["O", 0.1404, 0.8462, 0.6192], ["O", 0.0043, 0.3528, 0.4678], ["O", 0.9375, 0.5544, 0.6508], ["Y", 0.7585, 0.2013, 0.7332], ["Ti", 0.0914, 0.6657, 0.6165], ["O", 0.9547, 0.1828, 0.7519], ["Ti", 0.2136, 0.1645, 0.7923], ["O", 0.853, 0.7619, 0.5976], ["O", 0.3651, 0.8345, 0.4291], ["O", 0.8368, 0.9112, 0.3772], ["O", 0.9361, 0.4043, 0.7637], ["O", 0.235, 0.9813, 0.4679], ["O", 0.7355, 0.6724, 0.4383], ["O", 0.4663, 0.5371, 0.4619], ["O", 0.7484, 0.628, 0.891], ["Ti", 0.2739, 0.3805, 0.4325], ["O", 0.6794, 0.4851, 0.7856], ["H", 0.6521, 0.5985, 0.3267], ["H", 0.5775, 0.289, 0.3239], ["H", 0.8411, 0.5432, 0.2212], ["H", 0.9362, 0.2446, 0.3201], ["H", 0.6967, 0.5441, 0.9114], ["H", 0.6445, 0.8296, 0.8172], ["H", 0.39, 0.1809, 0.855], ["H", 0.0957, 0.8995, 0.9034]]}, "definitions": "The barrier for holes is the channel's valence edge less the insulator's, and that for electrons is the insulator's conduction edge less the channel's. By our own rule, the glass's valence edge passes over one filled level for every 20 anions, which in oxides usually puts it 0.2 to 0.7 eV under the highest, and with nitrogen can put it further. Its conduction edge passes over up to as many empty levels that are spread over fewer than ten atoms.", "run_times": ["r²SCAN and HSE06 on the channel in our DFT code, 2 runs (3 to 12 atoms): 24 to 45 s each on 16 vCPUs (AMD EPYC, Intel Xeon).", "melt, quench and vibrations of the glass with PET-MAD, 6 runs (116 atoms): 1,840 to 1,941 s each on 4 vCPUs (AMD EPYC).", "r²SCAN relaxation of the glass in our DFT code, 6 runs (116 atoms): 172 to 366 s each on 16 vCPUs (AMD EPYC).", "levels of the glass in our DFT code, once with HSE06 and twice with dielectric-dependent PBE0, 6 runs (116 atoms): 298 to 775 s each on 16 vCPUs (AMD EPYC, Intel Xeon).", "melt and quench of the film with PET-MAD, 16 runs (128 atoms): 1,199 to 2,497 s each on 4 vCPUs (AMD EPYC, Intel Xeon).", "relaxation of the sheet on the film with PET-MAD and D3, 16 runs (164 atoms): 363 to 885 s each on 4 vCPUs (AMD EPYC, Intel Xeon).", "r²SCAN+rVV10 relaxation of the stack in our DFT code, 16 runs (164 atoms): 93 to 292 s each on 16 vCPUs (AMD EPYC, Intel Xeon)."]}